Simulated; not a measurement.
{"formula": "Cu2ZnSnTe2Se2", "space_group": "C2", "property": "Seebeck coefficient against doping and temperature", "of": {"carriers": "holes"}, "method": {"name": "Boltzmann equation at a constant relaxation time, on r²SCAN's bands with spin–orbit coupling and without rVV10", "program": "The DFT code and BoltzTraP2 26.3.1", "known_error": "In our tests on six undoped semimetals at 300 K, it had the wrong sign in four, and missed the measured coefficients by 9 to 177 μV/K. In later tests with the DFT code on ScAs and WSi₂, whose bands overlap by over 1 eV, it had the right signs, and missed their small coefficients by up to 7 μV/K. In our tests on 18 doped crystals with gaps under 1 eV in r²SCAN, it missed 76 measured coefficients by 24 μV/K in the median, and nine in ten by under 100."}, "notes": ["BoltzTraP2 interpolated the bands from 470 k-points that symmetry leaves distinct, and misses further points near the edges by about 2 meV.", "The undoped values hang on the gap, and the coefficient above all on the assumption that electrons and holes have the same relaxation time.", "Each mass is that of one parabolic band with as many holes and the same conductivity or Seebeck coefficient. Those are of the holes alone, and count the undoped crystal's own among them.", "The values without an axis are for grains of all orientations side by side. In so low a symmetry the axes are the conductivity's principal ones, which are found anew at each doping and temperature.", "While one sign of carrier conducts, the coefficient depends on how the relaxation time changes with energy, and not on its length. The second set of values has scattering in proportion to the density of states, which in doped crystals missed measurements by more, nearly always falling short, and sometimes had the wrong sign.", "Doping only moves the Fermi level in the static crystal's bands, which is crude at 10²¹ per cm³. Phonon drag and polarons are left out, and whether the crystal can be so doped or so heated isn't calculated.", "The remaining notes are on the crystal's structure and ground state.", "r²SCAN+rVV10 puts Cu's and Ag's filled d levels too high, so such a compound's gap is typically 0.6 to 1.1 eV too narrow, and can close."], "caution": "Some of these results are doubtful; see the notes after them.", "values": {"net_doping_per_cm3": [1e+18, 1e+19, 1e+20, 1e+21], "seebeck_coefficient_microvolt_per_K": {"300 K": [-75, 114, 115, 49], "600 K": [-68, -27, 165, 93], "900 K": [-48, -32, 113, 128]}, "seebeck_coefficient_with_scattering_by_density_of_states_microvolt_per_K": {"300 K": [-126, -25, 56, 17], "600 K": [-110, -104, 22, 31], "900 K": [-91, -91, -53, 40]}, "seebeck_coefficient_by_axis_microvolt_per_K": {"best conducting": {"300 K": [-53, 126, 108, 46], "600 K": [-65, -22, 159, 89], "900 K": [-55, -39, 108, 124]}, "second": {"300 K": [-88, 107, 116, 51], "600 K": [-79, -38, 165, 96], "900 K": [-62, -47, 106, 131]}, "third": {"300 K": [-91, 104, 124, 51], "600 K": [-58, -18, 175, 94], "900 K": [-19, -3, 130, 127]}}, "conductivity_over_relaxation_time_1e18_per_ohm_m_s": {"300 K": [0.59, 0.66, 4.1, 36], "600 K": [2.6, 2.4, 4.3, 35], "900 K": [5.6, 5.4, 6.0, 33]}, "conductivity_over_relaxation_time_by_axis_1e18_per_ohm_m_s": {"best conducting": {"300 K": [0.71, 0.85, 5.1, 39], "600 K": [3.0, 2.8, 5.1, 38], "900 K": [6.4, 6.3, 6.8, 36]}, "second": {"300 K": [0.61, 0.65, 4.1, 37], "600 K": [2.7, 2.6, 4.4, 36], "900 K": [6.0, 5.9, 6.2, 35]}, "third": {"300 K": [0.46, 0.47, 3.1, 31], "600 K": [2.0, 1.9, 3.4, 30], "900 K": [4.3, 4.2, 4.8, 29]}}, "undoped_seebeck_coefficient_microvolt_per_K": {"300 K": -96, "600 K": -73, "900 K": -50}, "undoped_seebeck_coefficient_with_scattering_by_density_of_states_microvolt_per_K": {"300 K": -131, "600 K": -110, "900 K": -91}, "undoped_seebeck_coefficient_by_axis_microvolt_per_K": {"best conducting": {"300 K": -77, "600 K": -70, "900 K": -57}, "second": {"300 K": -108, "600 K": -83, "900 K": -64}, "third": {"300 K": -109, "600 K": -62, "900 K": -20}}, "undoped_conductivity_over_relaxation_time_1e18_per_ohm_m_s": {"300 K": 0.63, "600 K": 2.6, "900 K": 5.6}, "undoped_conductivity_over_relaxation_time_by_axis_1e18_per_ohm_m_s": {"best conducting": {"300 K": 0.74, "600 K": 3.0, "900 K": 6.4}, "second": {"300 K": 0.65, "600 K": 2.8, "900 K": 6.1}, "third": {"300 K": 0.48, "600 K": 2.0, "900 K": 4.3}}, "undoped_carriers_of_each_sign_per_cm3": {"300 K": 3.7e+18, "600 K": 1.8e+19, "900 K": 4.6e+19}, "fermi_level_below_the_valence_band_top_eV": {"300 K": [-0.02, 0.01, 0.1, 0.32], "600 K": [-0.04, -0.02, 0.07, 0.31], "900 K": [-0.06, -0.05, 0.03, 0.28]}, "conductivity_mass_in_electron_masses": {"300 K": [0.61, 0.62, 0.69, 0.79], "600 K": [0.69, 0.69, 0.72, 0.81], "900 K": [0.75, 0.75, 0.76, 0.85]}, "seebeck_mass_in_electron_masses": {"300 K": [0.71, 0.75, 0.93, 1.7], "600 K": [0.99, 1.0, 1.1, 1.6], "900 K": [1.2, 1.2, 1.3, 1.7]}, "highest_power_factor_over_relaxation_time_1e10_W_per_m_K2_s": {"300 K": 8.6, "600 K": 30, "900 K": 54}, "doping_at_that_power_factor_per_cm3": {"300 K": 1e+21, "600 K": 1e+21, "900 K": 1e+21}, "seebeck_coefficient_at_that_power_factor_microvolt_per_K": {"300 K": 49, "600 K": 93, "900 K": 128}, "with_a_coefficient_of_at_least_100_microvolt_per_K": {"highest_power_factor_over_relaxation_time_1e10_W_per_m_K2_s": {"300 K": 5.7, "600 K": 29}, "doping_at_that_power_factor_per_cm3": {"300 K": 1e+20, "600 K": 8e+20}, "seebeck_coefficient_at_that_power_factor_microvolt_per_K": {"300 K": 100, "600 K": 101}}, "gap_of_these_bands_eV": 0.04}, "structure": {"cell": {"a": 13.128, "b": 5.882, "c": 5.869, "beta": 116.36}, "sites": [["Cu", "4c", 0.25, 0, 0.2766], ["Zn", "2a", 0, 0.5186, 0], ["Sn", "2b", 0, 0.9775, 0.5], ["Te", "4c", 0.1383, 0.2591, 0.8968], ["Se", "4c", 0.1333, 0.7389, 0.3715]], "relaxed_in": "r²SCAN+rVV10", "starting_structure": "a calculated one from the Open Quantum Materials Database"}, "ground_state": {"method": "r²SCAN+rVV10", "program": "dft", "energy_above_hull_meV_per_atom": 36, "magnetic_order": "none"}, "notes_on_the_results": {"notes": ["The undoped crystal's own electrons and holes change the coefficient by 10 μV/K or more up to 10¹⁹ per cm³ at 300 K, up to 10²⁰ at 600 K and up to 10²⁰ at 900 K, and the second set's often at heavier doping and lower temperature too. Those values, of which some even have their sign reversed, hang on the gap, and on giving electrons and holes the same relaxation time. r²SCAN usually makes a gap too narrow. HSE06 gives these bands a gap of 0.50 eV.", "The bands have a gap of 0.04 eV, against a gap of 0.08 eV without spin–orbit coupling. A narrow gap or an overlap can change much with the method, and these results with it.", "Within 0.3 eV of their top, the valence bands have maxima at a point near k = (0, 0, 0.03) (one valley, in one spin–orbit branch) and at Γ (one valley, 0.12 eV lower). Here k is in the reciprocal axes of the conventional cell. Valleys with a barrier of under 15 meV between them count as one. Where the coupling parts the spins, a valley that is named for a point may lie beside it.", "The highest power factor is sought among the dopings of 10¹⁷ to 10²¹ per cm³ that give the coefficient the carriers' own sign, and leave the Fermi level within 0.5 eV of the gap. At 300, 600 and 900 K it is still rising at one of those limits. At 300 and 600 K its coefficient is under 100 μV/K in size, so the carriers' own conduction of heat would leave a poor thermoelectric."]}, "run_times": {"this_property": ["r²SCAN single point (8 atoms, 48 k-points): 9 s on 4 vCPUs (AMD EPYC).", "r²SCAN single point (8 atoms, 432 k-points): 16 s on 16 vCPUs (AMD EPYC).", "r²SCAN single point with band energies (8 atoms, 245 k-points, bands at 282 k-points): 23 s on 16 vCPUs (AMD EPYC).", "r²SCAN single point with band energies, 2 runs (8 atoms, 245 k-points, bands at 5 k-points): 15 to 18 s each on 4 vCPUs (AMD EPYC).", "r²SCAN+SOC single point with band energies, 4 runs (8 atoms, 245 k-points): from 50 s (bands at 47 k-points) to 2.2 min (bands at 237 k-points) on 16 vCPUs (AMD EPYC), summing to 5.7 min.", "BoltzTraP2, band interpolation and Boltzmann transport (8 atoms, 8 bands, 470 irreducible k-points): 24 s on 4 vCPUs (AMD EPYC).", "BoltzTraP2, band interpolation and search for valleys (8 atoms, 8 bands, 470 irreducible k-points): 23 s on 4 vCPUs (AMD EPYC).", "Together these used 1.8 vCPU-hours."]}}